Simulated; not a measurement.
{"formula": "FeSb2", "space_group": "I4/mcm", "property": "electric field gradients and quadrupole couplings", "method": {"name": "r²SCAN", "program": "dft", "known_error": "In our tests on 74 crystals, none a known magnet or with a U, 83 quadrupole couplings lay typically 10% from the measured ones, but small ones can be far off, and in four salts with nearly degenerate d orbitals Fe's Mössbauer splittings were mostly 1.6 to 3 times too large."}, "notes": ["The gradients are for atoms at rest. Vzz is the tensor's principal value of largest size. A coupling is the size of eQVzz/h, for the isotope's tabulated quadrupole moment Q (Stone, IAEA, INDC(NDS)-0833, 2021).", "Spin–orbit coupling is left out, which can move the gradients at and beside Sb. In our tests it moved some heavy elements' by next to nothing, and Bi's in Bi₂Se₃ by over half.", "The gradients are those of the magnetic state, whose order, uneven filling of the orbitals or slight distortion can give a site a gradient or an asymmetry that the structure's symmetry forbids. Where it makes a site's atoms differ, the largest is given. An NQR line leaves out the hyperfine field of that order, which would split it.", "The remaining notes are on the crystal's structure and ground state.", "A real form can lie above another if it is made at high pressure or temperature. DFT can also misrank two forms, as r²SCAN puts rutile above anatase, and hcp Co above bcc.", "r²SCAN puts the magnetic metals Cr, Fe and Co too low in energy beside many of their compounds, so one that has been made can seem unstable, most of all where that element is among its competing phases.", "r²SCAN can give a metal moments that are too large, or that the real one lacks, and can choose the wrong order."], "caution": "Some of these results are doubtful; see the notes after them.", "structure": {"cell": {"a": 6.646, "c": 5.581}, "sites": [["Fe", "4a", 0, 0, 0.25], ["Sb", "8h", 0.1577, 0.6577, 0]], "relaxed_in": "r²SCAN", "starting_structure": "a calculated one from the Materials Project"}, "values": {"sites": {"Fe": {"Vzz_1e21_V_per_m2": -1.08, "asymmetry": 0.0}, "Sb": {"Vzz_1e21_V_per_m2": -8.84, "asymmetry": 0.15, "Vzz_axis": "at right angles to c", "isotope": "121Sb", "quadrupole_coupling_size_MHz": 116, "highest_NQR_line_MHz": 34.7}}}, "ground_state": {"method": "r²SCAN", "program": "dft", "energy_above_hull_meV_per_atom": 247, "magnetic_order": "ferromagnetic"}, "notes_on_the_results": {"notes": ["Among the atoms of Sb, Vzz lies along 2 different directions.", "By Löwdin's projections, Sb's p orbital along the axis of Vzz holds 1.23 electrons, and the two across it 1.06 each on average. These counts move charge from anions to cations, so they compare only between sites with like neighbours, and to about 0.03 electron. In our tests an imbalance of under 0.2 electron followed the gradient poorly.", "At Fe, a coarser mesh of k-points may change the gradient by up to a quarter, or by 0.04 × 10²¹ V/m² where it is small.", "The remaining notes are on the crystal's structure and ground state.", "Another structure of this formula, a measured one (COD 9012543) in space group Pnnm, lies 171 meV per atom below the crystal."]}, "run_times": {"this_property": ["r²SCAN single point with electric field gradients, 2 runs (6 atoms, spin-polarised): 45 s (1,536 k-points) and 52 s (15×15×15 k-mesh) on 16 vCPUs (AMD EPYC).", "r²SCAN single point (6 atoms, 9×9×9 k-mesh, spin-polarised): 69 s on 4 vCPUs (AMD EPYC).", "Together these used 30 vCPU-minutes."]}}